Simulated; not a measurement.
{"formula": "Rb2IF5", "space_group": "P-1", "property": "spin–orbit splittings at the band edges", "method": {"name": "r²SCAN with spin–orbit coupling", "program": "dft", "known_error": "In our tests on 11 semiconductors with no atom heavier than tellurium, r²SCAN's split-off energies were typically 5% under the measured ones (in Carrier and Wei, arXiv:cond-mat/0403409), while its gaps are usually too narrow, and its spin splittings have had only one test against measurement (Sakano et al., arXiv:1205.3005)."}, "notes": ["The bands, and so the gap, were made self-consistent with spin–orbit coupling, with no atom moved.", "The crystal has an inversion, which with time reversal keeps every level twofold, so no band's spins are split.", "Coordinates of k are in the reciprocal axes of the conventional cell.", "The remaining notes are on the crystal's structure and ground state.", "The gap of a halide in r²SCAN is typically 25 to 35% too narrow, by our tests."], "values": {"r²SCAN_gap_without_the_coupling_eV": 3.64, "r²SCAN_gap_with_the_coupling_eV": 3.6, "valence_top_at": "Γ", "conduction_bottom_at": "near k = (0.33, 0.12, 0.29)", "valence_spin_splitting_meV": 0, "valence_spin_splitting_coefficient_α_eV_Å": 0, "conduction_spin_splitting_meV": 0, "conduction_spin_splitting_coefficient_α_eV_Å": 0}, "structure": {"cell": {"a": 4.013, "b": 6.881, "c": 6.907, "alpha": 108.09, "beta": 92.04, "gamma": 101.15}, "sites": [["Rb", "2i", 0.4485, 0.3243, 0.6463], ["I", "1a", 0, 0, 0], ["F", "1g", 0, 0.5, 0.5], ["F", "2i", 0.1836, 0.9789, 0.2717], ["F", "2i", 0.3168, 0.2821, 0.0446]], "relaxed_in": "r²SCAN", "starting_structure": "a calculated one from the Alexandria database"}, "ground_state": {"method": "r²SCAN", "program": "dft", "energy_above_hull_meV_per_atom": 67, "magnetic_order": "none"}, "notes_on_the_results": {"notes": ["Without the coupling, neither edge is a threefold level that lies clear of the other bands, so no split-off energy is given."]}, "run_times": {"this_property": ["r²SCAN+SOC single point with band energies (8 atoms, 60 k-points, with a search for the band edges over many further k-points): 15 s on 16 vCPUs (Intel Xeon)."]}}